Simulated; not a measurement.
{"material": "amorphous SiO₂/largely crystalline HfO₂ with an oxide layer of 50% Ga and 50% Zr", "family": "dipole layers between amorphous silica and largely crystalline hafnia", "design": {"dopant": "Zr", "codopant": "Ga", "share": 50}, "added_cations_1e14_per_cm2": {"Ga": 3.63, "Zr": 3.63}, "method": "Learned potentials made this structure. NEP89 quenched the two films, and PET-MAD relaxed them, and then, with every mass set to 25 u, melted the middle of the stack at 5000 K, held it at 3200 K for 4.5 ps, cooled it to 1400 K in 9 ps and then to 100 K, and relaxed it. r²SCAN at 500 eV (PAW, Γ point, dipole correction) then relaxed it for up to 12 steps, towards 0.12 eV/Å. Atoms tagged 0 stayed where the potentials put them, and those tagged 2 moved as one body. The undoped stacks' and crystalline oxides' values were calculated beforehand in the DFT code, with the same PAW files. A threshold shift is the vacuum step of a blank, which is the same stack with a layer of HfO₂, less this stack's.", "check_against_measurements": "This method missed its check: for six elements, differences between mean shifts were 0.32 V off, where 0.25 was allowed and predicting no change gives 0.44. That supports a large change's direction, and not its size. The other quantities are unchecked. No measured shift was compared for Ga. No measured shift was compared for Zr.", "limits": "There is no silicon channel, gate metal or fixed charge, and the layer was put at the interface by hand. The potentials have no explicit long-range electrostatics. PET-MAD's energies favour large dipoles more than r²SCAN's do, so it probably exaggerates differences between layers. The slab's free faces can set its gap. The melt's height is fixed by an assumed volume for each oxide, which the added thickness mostly repeats.", "note": "This is one small glass. Its step scatters from glass to glass by 0.6 to 1.2 V, depending on the layer, so only the mean of many is a prediction. A state's shares are as the DFT code divides it among the atoms, and another division would give other shares.", "zero_of_the_shifts": "The blank only adds HfO₂ to HfO₂, which should shift nothing, yet its vacuum step lies 0.26 ± 0.05 V from that of the stack with no layer, for an unknown cause. So the zero of these shifts is unsure by about that much, and those from the blank were mostly more negative than the measured ones.", "threshold_shift_of_all_cells_V": {"mean": 0.006, "standard_error": 0.062, "cells": 125, "mean_from_the_stack_with_no_layer": 0.278}, "r2SCAN": {"vacuum_step_hafnia_less_silica_eV": -1.093, "slab_gap_eV": 4.175, "highest_filled_state_shares": {"Si": 0.01, "O": 0.95, "Hf": 0.03, "Ga": 0.0, "Zr": 0.01}, "lowest_empty_state_shares": {"Si": 0.01, "O": 0.36, "Hf": 0.12, "Ga": 0.01, "Zr": 0.5}, "threshold_shift_V": -0.74, "largest_force_left_eV_per_angstrom": 0.079, "dopants": {"Ga": {"effective_coordination_number": 4.15, "oxygen_bond_angstrom": 1.877, "share_of_its_oxygens_on_Si": 0.46, "share_of_its_oxygens_on_Hf": 0.31}, "Zr": {"effective_coordination_number": 4.97, "oxygen_bond_angstrom": 2.06, "share_of_its_oxygens_on_Si": 0.35, "share_of_its_oxygens_on_Hf": 0.47}}, "Si_O_Si_bridges": 43, "oxygens_on_one_Si": 10, "O_O_bonds": 0}, "structure_from_the_learned_potentials": {"cell_angstrom": [10.5, 10.5, 29.0], "elements": "Si O O O O Si O Si O O O O O O O O Si O O O O Si Si O Si Si Si Si O O O O O O O O O Si O O O Si Si O O O Si O Si Si Si Si O O Si O O O O O O O Si Si O O Si Si O Si O O Hf O O O Hf O O Hf O Hf Hf Hf O O O Hf Hf Hf O O O O O O O O O O O Hf O Hf Hf O O O Hf Hf O Hf O Hf O O O O O Hf Hf O O O O O Hf O O O O Hf Hf O Hf O O O O O O O Hf Hf Ga O O O Zr O O Ga O O Zr O O Zr Ga O O Ga O O Zr O", "tags": "1111100110011010000000000111011101111111110010011001101101101011000000012121111111212112121212121221222211211111112122222122211122122111222212221111111111111111111111", "positions_angstrom": [[1.487, 9.408, 11.327], [6.268, 0.448, 14.531], [7.814, 9.397, 15.879], [2.141, 7.942, 11.167], [3.928, 0.107, 10.229], [8.188, 0.898, 6.823], [1.486, 5.811, 5.174], [4.089, 0.074, 11.803], [0.95, 5.831, 12.161], [5.612, 6.841, 7.171], [10.018, 4.666, 8.433], [8.271, 3.385, 10.389], [9.695, 4.832, 13.696], [2.063, 1.444, 7.794], [8.656, 9.242, 10.498], [3.98, 1.221, 5.845], [5.26, 0.381, 6.416], [0.76, 6.857, 7.489], [5.217, 0.581, 8.017], [10.128, 4.132, 5.927], [8.543, 2.496, 7.15], [6.962, 6.324, 7.969], [1.515, 7.2, 6.083], [6.756, 0.891, 6.011], [4.861, 9.972, 9.125], [2.094, 6.293, 11.147], [9.633, 2.472, 10.709], [7.861, 0.019, 14.645], [9.312, 0.175, 5.849], [5.009, 9.533, 12.544], [5.889, 4.358, 11.547], [3.484, 5.574, 11.525], [3.102, 7.544, 6.297], [0.107, 9.468, 12.146], [3.885, 0.968, 14.654], [4.729, 1.501, 12.21], [6.233, 9.427, 9.759], [0.523, 4.426, 12.871], [1.416, 10.227, 9.962], [10.45, 1.798, 9.398], [6.774, 5.48, 9.373], [5.216, 1.444, 13.734], [1.259, 4.335, 5.887], [4.125, 8.691, 8.432], [1.667, 5.79, 9.683], [7.865, 5.227, 7.104], [2.407, 1.551, 6.164], [8.337, 7.195, 13.946], [8.366, 5.709, 13.326], [0.943, 5.465, 8.31], [9.067, 4.085, 7.182], [7.722, 9.169, 9.167], [8.224, 9.896, 13.181], [0.387, 9.993, 7.713], [9.106, 10.066, 11.834], [8.782, 1.259, 15.048], [1.448, 0.438, 5.468], [9.127, 1.154, 11.524], [5.584, 6.823, 12.379], [7.754, 7.709, 8.402], [0.147, 3.319, 11.685], [8.077, 10.421, 8.168], [7.292, 4.706, 10.731], [4.881, 5.376, 12.358], [0.643, 8.482, 5.531], [5.111, 9.277, 6.092], [0.287, 9.986, 6.09], [4.492, 8.036, 6.975], [2.027, 2.975, 5.43], [0.948, 0.635, 8.714], [1.867, 4.512, 7.391], [4.452, 5.105, 13.958], [8.455, 9.709, 22.287], [1.217, 2.643, 16.388], [4.574, 9.702, 23.774], [6.159, 4.528, 18.14], [10.147, 0.913, 19.703], [6.027, 2.677, 19.867], [0.743, 9.663, 19.955], [2.224, 6.136, 18.464], [4.066, 3.505, 16.139], [4.943, 7.949, 19.695], [0.62, 0.948, 23.384], [2.207, 9.555, 18.409], [7.34, 0.96, 22.004], [8.745, 6.197, 20.14], [7.209, 6.116, 16.392], [5.872, 0.955, 23.398], [7.452, 6.218, 18.458], [3.212, 6.193, 22.293], [3.486, 9.732, 19.995], [1.765, 9.695, 23.812], [6.021, 6.233, 19.956], [4.574, 6.197, 23.775], [3.409, 4.428, 18.39], [1.767, 6.192, 23.812], [6.311, 8.011, 18.129], [7.02, 6.209, 23.826], [1.769, 2.694, 23.811], [0.752, 2.662, 19.72], [4.624, 4.453, 21.81], [0.622, 7.946, 23.389], [4.62, 0.95, 21.812], [0.621, 4.445, 23.388], [2.122, 2.831, 18.216], [6.026, 9.749, 19.895], [4.577, 2.705, 23.767], [3.691, 1.31, 17.935], [7.463, 2.8, 18.441], [10.155, 7.911, 19.688], [8.924, 1.076, 17.985], [4.846, 1.001, 19.687], [6.784, 2.81, 16.467], [10.121, 4.47, 19.67], [9.867, 0.96, 21.8], [3.486, 2.617, 20.168], [9.872, 7.954, 21.805], [4.624, 7.945, 21.815], [9.824, 9.709, 23.759], [5.871, 4.455, 23.4], [8.458, 6.209, 22.293], [0.767, 6.204, 19.967], [7.342, 7.957, 22.008], [7.02, 2.706, 23.82], [7.017, 9.706, 23.817], [8.694, 4.436, 18.234], [4.846, 4.457, 19.736], [8.78, 7.963, 18.216], [2.094, 0.945, 21.996], [9.826, 6.203, 23.766], [8.743, 2.638, 20.137], [8.456, 2.71, 22.289], [3.21, 9.696, 22.295], [1.107, 7.914, 18.136], [7.479, 9.644, 18.406], [3.062, 8.129, 14.183], [9.869, 4.457, 21.804], [2.098, 7.944, 22.003], [7.342, 4.462, 22.009], [2.094, 4.445, 21.998], [1.041, 0.704, 18.038], [9.828, 2.705, 23.76], [5.873, 7.952, 23.402], [3.21, 2.697, 22.29], [7.324, 7.647, 15.39], [0.951, 4.585, 18.098], [3.679, 7.76, 18.092], [8.19, 5.666, 11.692], [10.357, 1.276, 16.31], [3.481, 6.255, 20.16], [5.422, 7.826, 15.21], [3.734, 7.702, 16.115], [2.816, 6.075, 16.235], [3.006, 9.479, 16.446], [6.075, 4.512, 15.542], [8.689, 9.801, 20.068], [1.71, 3.955, 13.86], [5.023, 1.746, 16.373], [4.795, 7.992, 13.457], [5.618, 2.819, 14.324], [6.231, 0.872, 17.969], [2.934, 4.615, 15.031], [0.648, 10.354, 15.197], [7.171, 4.869, 14.01], [2.426, 9.994, 14.601], [2.522, 10.303, 12.329]]}, "structure_after_r2SCAN": {"cell_angstrom": [10.5, 10.5, 29.0], "elements": "Si O O O O Si O Si O O O O O O O O Si O O O O Si Si O Si Si Si Si O O O O O O O O O Si O O O Si Si O O O Si O Si Si Si Si O O Si O O O O O O O Si Si O O Si Si O Si O O Hf O O O Hf O O Hf O Hf Hf Hf O O O Hf Hf Hf O O O O O O O O O O O Hf O Hf Hf O O O Hf Hf O Hf O Hf O O O O O Hf Hf O O O O O Hf O O O O Hf Hf O Hf O O O O O O O Hf Hf Ga O O O Zr O O Ga O O Zr O O Zr Ga O O Ga O O Zr O", "tags": "1111100110011010000000000111011101111111110010011001101101101011000000012121111111212112121212121221222211211111112122222122211122122111222212221111111111111111111111", "positions_angstrom": [[1.471, 9.367, 11.305], [6.25, 0.32, 14.48], [7.81, 9.288, 15.823], [2.142, 7.914, 11.132], [3.881, 0.085, 10.196], [8.188, 0.898, 6.823], [1.486, 5.811, 5.174], [4.057, 0.011, 11.765], [1.002, 5.793, 12.167], [5.612, 6.841, 7.171], [10.018, 4.666, 8.433], [8.268, 3.326, 10.351], [9.746, 4.774, 13.674], [2.063, 1.444, 7.794], [8.674, 9.216, 10.463], [3.98, 1.221, 5.845], [5.26, 0.381, 6.416], [0.76, 6.857, 7.489], [5.217, 0.581, 8.017], [10.128, 4.132, 5.927], [8.543, 2.496, 7.15], [6.962, 6.324, 7.969], [1.515, 7.2, 6.083], [6.756, 0.891, 6.011], [4.861, 9.972, 9.125], [2.12, 6.267, 11.134], [9.632, 2.435, 10.689], [7.846, -0.091, 14.597], [9.312, 0.175, 5.849], [4.971, 9.442, 12.463], [5.901, 4.303, 11.489], [3.525, 5.566, 11.475], [3.102, 7.544, 6.297], [0.099, 9.399, 12.133], [3.875, 0.871, 14.601], [4.721, 1.423, 12.166], [6.236, 9.439, 9.763], [0.559, 4.371, 12.832], [1.385, 10.218, 9.964], [10.442, 1.788, 9.37], [6.794, 5.468, 9.364], [5.212, 1.333, 13.684], [1.259, 4.335, 5.887], [4.125, 8.691, 8.432], [1.67, 5.764, 9.68], [7.865, 5.227, 7.104], [2.407, 1.551, 6.164], [8.351, 7.092, 13.93], [8.398, 5.613, 13.298], [0.943, 5.465, 8.31], [9.067, 4.085, 7.182], [7.718, 9.168, 9.157], [8.204, 9.806, 13.126], [0.387, 9.993, 7.713], [9.113, 10.018, 11.808], [8.768, 1.153, 14.981], [1.448, 0.438, 5.468], [9.161, 1.11, 11.517], [5.641, 6.755, 12.366], [7.754, 7.709, 8.402], [0.157, 3.294, 11.633], [8.077, 10.421, 8.168], [7.31, 4.659, 10.701], [4.914, 5.325, 12.313], [0.643, 8.482, 5.531], [5.111, 9.277, 6.092], [0.287, 9.986, 6.09], [4.492, 8.036, 6.975], [2.027, 2.975, 5.43], [0.948, 0.635, 8.714], [1.867, 4.512, 7.391], [4.48, 5.018, 13.899], [8.42, 9.569, 22.208], [1.228, 2.482, 16.315], [4.539, 9.562, 23.694], [6.146, 4.389, 18.092], [10.116, 0.771, 19.636], [5.986, 2.532, 19.788], [0.711, 9.514, 19.886], [2.189, 5.993, 18.381], [4.114, 3.418, 16.051], [4.908, 7.812, 19.621], [0.585, 0.807, 23.305], [2.158, 9.407, 18.345], [7.305, 0.82, 21.925], [8.714, 6.059, 20.058], [7.156, 5.99, 16.326], [5.836, 0.815, 23.318], [7.415, 6.082, 18.393], [3.177, 6.053, 22.214], [3.449, 9.595, 19.91], [1.73, 9.555, 23.732], [5.986, 6.101, 19.885], [4.539, 6.056, 23.696], [3.383, 4.287, 18.312], [1.731, 6.052, 23.732], [6.274, 7.876, 18.058], [6.984, 6.068, 23.746], [1.734, 2.554, 23.732], [0.709, 2.526, 19.665], [4.589, 4.312, 21.73], [0.587, 7.805, 23.309], [4.585, 0.81, 21.733], [0.586, 4.305, 23.308], [2.093, 2.688, 18.18], [5.995, 9.609, 19.832], [4.542, 2.564, 23.687], [3.684, 1.216, 17.853], [7.441, 2.666, 18.382], [10.119, 7.768, 19.605], [8.901, 0.953, 17.915], [4.816, 0.858, 19.612], [6.771, 2.675, 16.41], [10.091, 4.334, 19.593], [9.832, 0.819, 21.721], [3.44, 2.468, 20.088], [9.836, 7.814, 21.725], [4.589, 7.804, 21.736], [9.789, 9.568, 23.679], [5.836, 4.315, 23.32], [8.422, 6.068, 22.214], [0.736, 6.066, 19.886], [7.307, 7.816, 21.928], [6.985, 2.566, 23.74], [6.982, 9.566, 23.737], [8.674, 4.293, 18.151], [4.814, 4.324, 19.659], [8.747, 7.821, 18.13], [2.058, 0.805, 21.917], [9.79, 6.063, 23.687], [8.705, 2.501, 20.063], [8.42, 2.569, 22.209], [3.175, 9.556, 22.215], [1.065, 7.775, 18.052], [7.438, 9.506, 18.338], [3.057, 8.035, 14.128], [9.834, 4.317, 21.724], [2.063, 7.804, 21.924], [7.307, 4.322, 21.93], [2.059, 4.304, 21.919], [1.022, 0.576, 17.989], [9.793, 2.565, 23.681], [5.838, 7.812, 23.323], [3.175, 2.556, 22.21], [7.31, 7.534, 15.349], [0.926, 4.433, 18.029], [3.643, 7.622, 18.011], [8.23, 5.592, 11.661], [10.333, 1.15, 16.255], [3.447, 6.121, 20.074], [5.414, 7.767, 15.166], [3.719, 7.592, 16.045], [2.803, 5.96, 16.156], [3.006, 9.38, 16.394], [6.096, 4.372, 15.459], [8.658, 9.664, 19.986], [1.751, 3.844, 13.783], [5.013, 1.62, 16.318], [4.796, 7.919, 13.41], [5.654, 2.706, 14.234], [6.205, 0.717, 17.898], [2.96, 4.501, 14.968], [0.621, 10.208, 15.163], [7.217, 4.728, 13.938], [2.403, 9.893, 14.561], [2.499, 10.255, 12.31]]}, "run_times": ["melt and quench of 2 cells with the learned potential PET-MAD, 64 runs (166 atoms): 2,154 to 4,766 s each on 4 vCPUs (AMD EPYC, Intel Xeon).", "r²SCAN relaxation, 128 runs (166 atoms): 99 to 749 s each on 16 vCPUs (AMD EPYC, Intel Xeon).", "HSE06 single point, 4 runs (166 atoms): 464 to 892 s each on 16 vCPUs (AMD EPYC, Intel Xeon)."]}